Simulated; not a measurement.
{"material": "amorphous SiO₂/largely crystalline HfO₂ with an oxide layer of 50% Tb and 50% Ti", "family": "dipole layers between amorphous silica and largely crystalline hafnia", "design": {"dopant": "Tb", "codopant": "Ti", "share": 50}, "added_cations_1e14_per_cm2": {"Tb": 3.63, "Ti": 3.63}, "method": "Learned potentials made this structure. NEP89 quenched the two films, and PET-MAD relaxed them, and then, with every mass set to 25 u, melted the middle of the stack at 5000 K, held it at 3200 K for 4.5 ps, cooled it to 1400 K in 9 ps and then to 100 K, and relaxed it. r²SCAN in our DFT code at 500 eV (PAW, Γ point, dipole correction) then relaxed it for up to 12 steps, towards 0.12 eV/Å. Atoms tagged 0 stayed where the potentials put them, and those tagged 2 moved as one body. The undoped stacks' and crystalline oxides' values were calculated beforehand in our DFT code, with the same PAW files. A threshold shift is the vacuum step of a blank, which is the same stack with a layer of HfO₂, less this stack's. The learned potential is poor for open 4f shells, so it melted Y in place of Tb, and only the DFT relaxation tells the two apart. There Tb is trivalent, with its 4f electrons held in the core, so their levels are left out of the gap.", "check_against_measurements": "This method missed its check: for six elements, differences between mean shifts were 0.32 V off, where 0.25 was allowed and predicting no change gives 0.44. That supports a large change's direction, and not its size. The other quantities are unchecked. No measured shift was compared for Tb. Measured with Ti alone, in other stacks: about +0.25 V for 1 nm of its oxide (Maeng et al., Applied Physics Letters 96, 082905, 2010).", "limits": "There is no silicon channel, gate metal or fixed charge, and the layer was put at the interface by hand. The potentials have no explicit long-range electrostatics. PET-MAD's energies favour large dipoles more than r²SCAN's do, so it probably exaggerates differences between layers. The slab's free faces can set its gap. The melt's height is fixed by an assumed volume for each oxide, which the added thickness mostly repeats.", "note": "This is one small glass. Its step scatters from glass to glass by 0.6 to 1.2 V, depending on the layer, so only the mean of many is a prediction. A state's shares are as our DFT code divides it among the atoms, and another division would give other shares.", "caution": "Some of these results are doubtful; see the notes after them.", "zero_of_the_shifts": "The blank only adds HfO₂ to HfO₂, which should shift nothing, yet its vacuum step lies 0.26 ± 0.05 V from that of the stack with no layer, for an unknown cause. So the zero of these shifts is unsure by about that much, and those from the blank were mostly more negative than the measured ones. This layer's mean shift is negative from the blank and positive from the stack with no layer, so the calculation doesn't show which way it moves a threshold.", "threshold_shift_of_all_cells_V": {"mean": -0.234, "standard_error": 0.068, "cells": 128, "mean_from_the_stack_with_no_layer": 0.031}, "r2SCAN": {"vacuum_step_hafnia_less_silica_eV": -1.759, "slab_gap_eV": 2.617, "highest_filled_state_shares": {"Si": 0.03, "O": 0.95, "Hf": 0.0, "Tb": 0.01, "Ti": 0.0}, "lowest_empty_state_shares": {"Si": 0.0, "O": 0.19, "Hf": 0.04, "Tb": 0.0, "Ti": 0.77}, "threshold_shift_V": 0.154, "largest_force_left_eV_per_angstrom": 0.357, "dopants": {"Tb": {"effective_coordination_number": 5.14, "oxygen_bond_angstrom": 2.278, "share_of_its_oxygens_on_Si": 0.35, "share_of_its_oxygens_on_Hf": 0.5}, "Ti": {"effective_coordination_number": 4.37, "oxygen_bond_angstrom": 1.87, "share_of_its_oxygens_on_Si": 0.18, "share_of_its_oxygens_on_Hf": 0.65}}, "Si_O_Si_bridges": 43, "oxygens_on_one_Si": 10, "O_O_bonds": 0}, "structure_from_the_learned_potentials": {"cell_angstrom": [10.5, 10.5, 29.0], "elements": "Si Si O O Si O O Si O Si Si Si O O O O Si Si O O O O Si O O O O O Si O Si O O O O O Si O Si O Si O O O O O O O O O Si O Si Si Si Si O Si O O O O O Si Si O O O O O O Si O Hf O Hf O O O O O O O O O Hf O Hf Hf O O O O O O Hf Hf O Hf Hf O O O O O O Hf Hf O Hf Hf Hf O O Hf O Hf O O Hf O Hf O O Hf Hf O Hf O O O O O O Hf O O O O Hf O Hf O O Tb Ti O O Tb Tb O Ti O O O O O O O O Ti Ti O O Tb O", "tags": "0110000100011010001011010101101001010110101110000001011100011110110101012221211111212112122112121111211222211121222122222222121122211122112211111111111111111111111111", "positions_angstrom": [[4.136, 7.156, 6.282], [6.599, 8.891, 12.071], [7.658, 2.918, 11.323], [8.192, 3.64, 8.6], [0.783, 10.255, 5.934], [3.46, 0.611, 8.966], [5.888, 6.121, 8.5], [2.436, 7.638, 10.557], [10.328, 5.417, 7.878], [1.398, 2.364, 6.427], [1.23, 7.497, 5.853], [6.83, 2.989, 12.748], [7.765, 9.268, 13.132], [1.045, 3.868, 6.003], [3.515, 0.659, 11.469], [9.166, 0.664, 8.799], [3.33, 0.616, 7.358], [4.938, 7.411, 8.897], [6.632, 4.467, 13.286], [4.761, 0.127, 6.819], [3.66, 4.853, 13.67], [1.384, 3.844, 16.45], [5.347, 4.935, 7.478], [2.237, 9.162, 10.116], [4.253, 4.158, 8.387], [6.089, 10.274, 11.293], [7.31, 9.97, 7.035], [1.444, 6.629, 9.762], [8.725, 6.848, 10.745], [4.71, 5.647, 6.162], [8.53, 3.686, 10.189], [0.608, 2.029, 7.808], [0.932, 1.259, 5.298], [1.059, 0.914, 10.182], [3.703, 7.352, 7.84], [5.19, 4.675, 10.83], [5.804, 9.42, 7.103], [5.256, 2.123, 9.972], [1.46, 7.302, 15.49], [8.168, 1.87, 6.653], [10.436, 1.637, 9.247], [9.794, 10.191, 6.53], [4.814, 0.18, 16.395], [5.397, 2.12, 12.522], [0.868, 6.517, 14.179], [0.265, 6.257, 5.409], [1.03, 7.616, 7.482], [5.348, 8.243, 6.035], [2.071, 10.156, 6.952], [5.714, 8.797, 8.607], [7.937, 3.423, 7.026], [9.966, 2.896, 10.156], [8.584, 0.428, 7.277], [2.526, 0.239, 10.21], [4.386, 3.593, 9.955], [0.48, 7.467, 12.909], [6.418, 3.913, 6.85], [10.377, 4.962, 6.316], [2.784, 7.264, 5.425], [4.066, 7.302, 10.336], [1.907, 7.606, 12.11], [8.473, 5.264, 10.581], [7.193, 1.64, 17.287], [0.256, 6.779, 8.647], [5.133, 1.113, 11.244], [7.352, 7.707, 11.082], [2.973, 2.084, 6.729], [9.446, 7.403, 9.379], [0.846, 8.879, 5.082], [2.164, 8.724, 15.238], [8.918, 4.305, 6.072], [8.77, 8.829, 14.33], [3.633, 0.317, 23.854], [10.253, 7.314, 22.39], [6.119, 2.065, 22.09], [8.594, 5.544, 19.764], [6.117, 5.564, 22.097], [4.8, 7.352, 20.265], [0.817, 3.587, 13.477], [10.006, 3.895, 20.243], [9.894, 5.539, 18.213], [9.953, 9.149, 18.398], [0.868, 9.063, 22.098], [8.649, 9.985, 15.441], [0.865, 5.566, 22.103], [0.781, 7.378, 18.667], [7.548, 2.082, 13.899], [2.34, 2.066, 23.482], [5.937, 0.191, 18.232], [8.882, 3.814, 23.858], [8.842, 2.07, 21.894], [7.497, 0.467, 19.693], [9.98, 0.325, 20.295], [3.595, 2.072, 21.898], [4.837, 5.824, 18.311], [10.253, 3.815, 22.387], [3.439, 1.994, 19.782], [1.894, 5.664, 18.442], [0.801, 3.907, 18.378], [8.735, 2.096, 19.79], [6.118, 9.064, 22.095], [9.979, 2.07, 15.546], [7.572, 3.761, 19.531], [3.594, 9.063, 21.901], [3.631, 3.814, 23.856], [8.84, 5.564, 21.902], [2.339, 5.564, 23.487], [3.392, 9.011, 19.771], [4.546, 3.698, 16.288], [8.513, 9.118, 19.764], [2.339, 9.063, 23.485], [0.806, 0.253, 18.681], [8.882, 0.317, 23.848], [8.88, 7.315, 23.86], [7.588, 9.063, 23.483], [9.947, 7.277, 20.219], [10.256, 0.315, 22.381], [6.44, 3.813, 23.908], [3.59, 5.564, 21.9], [7.59, 2.066, 23.478], [3.63, 7.314, 23.855], [5.006, 0.315, 22.384], [6.443, 0.317, 23.908], [1.19, 3.813, 23.914], [3.415, 5.564, 19.786], [7.588, 5.563, 23.485], [7.396, 7.256, 20.062], [8.205, 1.363, 15.564], [1.193, 0.316, 23.908], [1.19, 7.317, 23.918], [6.44, 7.315, 23.91], [2.252, 3.628, 19.746], [7.094, 8.919, 18.232], [4.793, 0.158, 20.075], [5.002, 3.814, 22.383], [8.842, 9.061, 21.9], [4.72, 3.848, 20.198], [2.26, 7.358, 20.143], [0.868, 2.066, 22.095], [5.003, 7.312, 22.384], [4.676, 8.684, 18.108], [3.617, 1.849, 16.347], [5.179, 6.576, 15.207], [10.168, 2.046, 18.378], [5.914, 3.903, 18.116], [6.046, 7.325, 18.734], [5.4, 8.153, 12.81], [1.964, 9.055, 18.247], [5.308, 5.933, 12.512], [4.183, 8.527, 15.817], [7.423, 6.035, 17.807], [4.001, 5.281, 15.382], [2.21, 0.305, 20.123], [9.184, 4.8, 15.621], [9.816, 6.928, 11.941], [10.267, 8.749, 13.649], [2.941, 1.765, 14.603], [2.267, 1.58, 17.892], [2.97, 3.299, 10.652], [0.233, 7.234, 16.583], [0.175, 3.66, 15.081], [8.908, 6.284, 16.466], [8.393, 7.443, 15.129], [4.815, 2.0, 18.317], [2.763, 2.959, 12.78], [2.746, 6.471, 16.078]]}, "structure_after_r2SCAN": {"cell_angstrom": [10.5, 10.5, 29.0], "elements": "Si Si O O Si O O Si O Si Si Si O O O O Si Si O O O O Si O O O O O Si O Si O O O O O Si O Si O Si O O O O O O O O O Si O Si Si Si Si O Si O O O O O Si Si O O O O O O Si O Hf O Hf O O O O O O O O O Hf O Hf Hf O O O O O O Hf Hf O Hf Hf O O O O O O Hf Hf O Hf Hf Hf O O Hf O Hf O O Hf O Hf O O Hf Hf O Hf O O O O O O Hf O O O O Hf O Hf O O Tb Ti O O Tb Tb O Ti O O O O O O O O Ti Ti O O Tb O", "tags": "0110000100011010001011010101101001010110101110000001011100011110110101012221211111212112122112121111211222211121222122222222121122211122112211111111111111111111111111", "positions_angstrom": [[4.136, 7.156, 6.282], [6.744, 8.937, 12.121], [7.719, 2.825, 11.226], [8.192, 3.64, 8.6], [0.783, 10.255, 5.934], [3.46, 0.611, 8.966], [5.888, 6.121, 8.5], [2.497, 7.622, 10.475], [10.328, 5.417, 7.878], [1.398, 2.364, 6.427], [1.23, 7.497, 5.853], [6.949, 2.9, 12.667], [8.0, 9.347, 13.05], [1.045, 3.868, 6.003], [3.636, 0.54, 11.436], [9.166, 0.664, 8.799], [3.33, 0.616, 7.358], [4.938, 7.411, 8.897], [6.759, 4.4, 13.145], [4.761, 0.127, 6.819], [3.876, 5.008, 13.657], [1.794, 4.007, 16.086], [5.347, 4.935, 7.478], [2.301, 9.14, 10.043], [4.253, 4.158, 8.387], [6.221, 10.216, 11.223], [7.31, 9.97, 7.035], [1.484, 6.605, 9.718], [8.783, 6.79, 10.804], [4.71, 5.647, 6.162], [8.6, 3.654, 10.157], [0.608, 2.029, 7.808], [0.932, 1.259, 5.298], [1.042, 0.808, 10.175], [3.703, 7.352, 7.84], [4.832, 4.485, 11.013], [5.804, 9.42, 7.103], [5.319, 2.066, 9.911], [1.882, 7.413, 15.245], [8.168, 1.87, 6.653], [10.47, 1.6, 9.245], [9.794, 10.191, 6.53], [5.41, 0.186, 16.005], [5.536, 2.015, 12.458], [1.132, 6.516, 14.07], [0.265, 6.257, 5.409], [1.03, 7.616, 7.482], [5.348, 8.243, 6.035], [2.071, 10.156, 6.952], [5.714, 8.797, 8.607], [7.937, 3.423, 7.026], [10.038, 2.896, 10.122], [8.584, 0.428, 7.277], [2.555, 0.228, 10.217], [4.297, 3.436, 9.872], [0.64, 7.438, 12.82], [6.418, 3.913, 6.85], [10.377, 4.962, 6.316], [2.784, 7.264, 5.425], [4.14, 7.286, 10.344], [2.041, 7.566, 12.02], [8.483, 5.22, 10.611], [7.793, 1.807, 17.181], [0.256, 6.779, 8.647], [5.22, 1.029, 11.173], [7.373, 7.597, 11.227], [2.973, 2.084, 6.729], [9.461, 7.38, 9.433], [0.846, 8.879, 5.082], [2.567, 8.795, 14.804], [8.918, 4.305, 6.072], [9.069, 8.93, 14.21], [4.165, 0.302, 23.484], [10.785, 7.299, 22.021], [6.651, 2.05, 21.721], [9.091, 5.532, 19.432], [6.649, 5.549, 21.728], [5.323, 7.335, 19.894], [1.157, 3.801, 13.12], [10.532, 3.867, 19.861], [10.365, 5.525, 17.857], [10.464, 9.162, 18.086], [1.4, 9.048, 21.728], [9.038, 10.114, 15.294], [1.397, 5.55, 21.734], [1.301, 7.384, 18.35], [7.71, 2.052, 13.82], [2.872, 2.05, 23.113], [6.44, 0.15, 17.934], [9.413, 3.798, 23.489], [9.374, 2.055, 21.525], [7.994, 0.413, 19.386], [10.5, 0.358, 19.931], [4.127, 2.057, 21.529], [5.288, 5.816, 17.913], [10.784, 3.8, 22.018], [3.938, 1.986, 19.426], [2.366, 5.645, 18.135], [1.29, 3.89, 18.038], [9.2, 2.073, 19.381], [6.65, 9.049, 21.725], [10.414, 2.225, 15.12], [8.062, 3.776, 19.289], [4.125, 9.048, 21.532], [4.163, 3.799, 23.487], [9.371, 5.548, 21.532], [2.871, 5.548, 23.117], [3.907, 9.009, 19.401], [4.977, 3.654, 16.022], [9.02, 9.092, 19.423], [2.871, 9.048, 23.116], [1.312, 0.257, 18.332], [9.414, 0.302, 23.479], [9.412, 7.299, 23.491], [8.12, 9.048, 23.113], [10.461, 7.259, 19.874], [10.788, 0.3, 22.012], [6.972, 3.798, 23.538], [4.122, 5.548, 21.531], [8.122, 2.05, 23.109], [4.162, 7.298, 23.486], [5.538, 0.3, 22.014], [6.974, 0.301, 23.539], [1.722, 3.798, 23.545], [3.916, 5.544, 19.421], [8.12, 5.548, 23.116], [7.899, 7.244, 19.711], [8.676, 1.505, 15.388], [1.725, 0.3, 23.539], [1.722, 7.301, 23.548], [6.972, 7.3, 23.541], [2.77, 3.616, 19.387], [7.623, 8.896, 17.887], [5.317, 0.135, 19.741], [5.534, 3.799, 22.013], [9.374, 9.046, 21.53], [5.238, 3.836, 19.823], [2.796, 7.355, 19.794], [1.4, 2.051, 21.725], [5.535, 7.297, 22.015], [5.208, 8.731, 17.766], [4.127, 1.801, 16.003], [5.634, 6.5, 14.956], [10.645, 2.033, 17.973], [6.434, 3.863, 17.801], [6.525, 7.329, 18.372], [5.545, 8.339, 13.017], [2.47, 9.064, 17.905], [5.51, 5.957, 12.464], [4.691, 8.601, 15.17], [7.887, 5.998, 17.502], [4.374, 5.333, 15.343], [2.729, 0.305, 19.762], [9.488, 4.863, 15.292], [9.907, 6.846, 11.966], [10.525, 8.799, 13.475], [3.256, 1.822, 14.347], [2.753, 1.624, 17.538], [2.864, 2.949, 10.397], [0.666, 7.342, 16.339], [0.564, 3.861, 14.738], [9.334, 6.31, 16.222], [8.712, 7.547, 14.993], [5.316, 1.938, 17.978], [3.14, 3.145, 12.602], [3.199, 6.689, 15.886]]}, "notes_on_the_results": {"known_limit": "Where our DFT code holds a lanthanide's 4f shell in the core, it uses pslibrary's PAW files with an added f projector. That projector was set by agreement with VASP, so a repeat in VASP isn't wholly independent. "}, "run_times": ["melt and quench of 2 cells with the learned potential PET-MAD, 64 runs (166 atoms): 2,041 to 7,983 s each on 4 vCPUs (AMD EPYC, Intel Xeon).", "r²SCAN relaxation in our DFT code, 128 runs (166 atoms): 125 to 1,268 s each on 16 vCPUs (AMD EPYC, Intel Xeon).", "HSE06 single point in our DFT code, 4 runs (166 atoms): 578 to 921 s each on 16 vCPUs (AMD EPYC, Intel Xeon)."]}